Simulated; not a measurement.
{"formula": "Na2MgSi5O12", "space_group": "P2/c", "property": "point defect", "of": {"defect": "Al on Si's site", "site": ["Si", "2f", 0.5, 0.8469, 0.25]}, "method": {"name": "r²SCAN supercell at one k-point, searched from several starting structures in PBEsol, relaxed in VASP, given its energies by single points in our DFT code, corrected for its size, and set against HSE06's band edges", "program": "VASP 6.6.1 for the supercells' structures, with our DFT code for their energies, our DFT code for the band edges and the permittivity, and pydefect 0.10.1 for the correction", "known_error": "Twenty-four acceptors' levels were 0.26 eV from measured ones on average, and mostly too deep, and localised holes were up to 0.8 eV too deep; formation energies were 0.5 eV off for Schottky and Frenkel pairs, nearly all in halides, and a like calculation of neutral oxygen vacancies was 0.8 eV off. All those tests but the oxygen vacancies' had VASP's energies for the supercells, and not our DFT code's. The cells weren't relaxed again in our DFT code, which would usually change the energies only slightly. A capture's relaxation and emission peak are more sensitive to that."}, "notes": ["The remaining notes are on the crystal's structure and ground state.", "The gap in r²SCAN is typically 20 to 30% too narrow, by our tests."], "caution": "Some of these results are doubtful; see the notes after them.", "structure": {"cell": {"a": 5.272, "b": 8.629, "c": 9.236, "beta": 104.62}, "sites": [["Na", "2e", 0, 0.052, 0.25], ["Na", "2f", 0.5, 0.4571, 0.25], ["Mg", "2e", 0, 0.6553, 0.25], ["Si", "2f", 0.5, 0.8469, 0.25], ["Si", "4g", 0.1989, 0.3351, 0.4628], ["Si", "4g", 0.3182, 0.1515, 0.0448], ["O", "4g", 0.0854, 0.2472, 0.0924], ["O", "4g", 0.1929, 0.4942, 0.9018], ["O", "4g", 0.2606, 0.1558, 0.8621], ["O", "4g", 0.3004, 0.307, 0.6439], ["O", "4g", 0.3168, 0.0151, 0.6243], ["O", "4g", 0.3994, 0.2336, 0.3872]], "relaxed_in": "r²SCAN", "starting_structure": "a measured one from the Crystallography Open Database"}, "values": {"host_band_gap_eV": 7.0, "stable_charges": [0, -1], "further_charges_may_be_stable": true, "transition_levels": [{"charges": "0/-1", "above_valence_band_eV": 1.56, "below_conduction_band_eV": 5.44, "kind": "hole localised at the defect"}], "formation_energy_with_fermi_level_at_valence_band_top_eV": {"0": 0.99, "-1": 2.56}, "formation_energy_with_fermi_level_in_mid_gap_eV": -0.95, "growth_for_these_energies": {"favours_the_defect": "most", "chemical_potentials_from_elements_at_0_K_eV": {"Al": -7.13, "Si": -6.86}, "in_equilibrium_with": ["the phases into which the crystal would decompose, in its place", "O₂ gas at 1000 K and 1 bar", "solid SiO₂ from the Materials Project", "solid Na₂Si₂O₅ from the Materials Project", "solid NaAlSi₃O₈ from the Materials Project"]}, "unpaired_electrons": {"0": 1, "-1": 0}, "capture_of_a_carrier": {"charge_before": 0, "captures": "electron", "zero_phonon_line_eV": 5.44, "relaxation_energy_eV": 1.85, "mean_phonon_energy_meV": 79, "huang_rhys_factor": 23.4, "classical_barrier_to_nonradiative_capture_eV": 1.74, "emission_peak_if_radiative_eV": 3.59, "emission_width_at_300_K_eV": 0.94}}, "ground_state": {"method": "r²SCAN", "program": "our DFT code", "energy_above_hull_meV_per_atom": 13, "magnetic_order": "none"}, "notes_on_the_results": {"notes": ["Charges from +1 to −1 were calculated, in a supercell of 120 atoms whose images lie 10.1 Å apart. There, at one mean-value k-point, away from Γ, VASP relaxed eleven defect structures with PBEsol, and then, with r²SCAN, the best at each charge that the defect held. A relaxation stops, often at its first step in the second functional, once it is predicted to gain under 4 meV more in the first or 8 meV in the second, and that gain is counted. One that runs out of steps may have up to 50 meV left. The size correction (after Kumagai and Oba) uses a static permittivity of 6.5 to 7.7 by axis. Of three sites it is on the one that is lowest at a charge of −1, by 0.95 and 1.47 eV in PBEsol. Its other charges were started only there, and on another site its levels may differ.", "Aligned by the mean electrostatic potential, HSE06's valence-band top lies 0.86 eV below r²SCAN's, and its conduction-band bottom 0.22 eV above r²SCAN's, whose gap is 5.92 eV with the supercell's settings. Unless it is said below, a deep level stays put while those edges move, so its depth changes by that edge's shift.", "The formation energies and levels are from single points in our DFT code with r²SCAN, at the same k-point, on the structures that VASP relaxed: the perfect cell's and the defect's at charges of +1 and −1, and also as the trapped hole distorts it. The elements' energies are our DFT code's too, as the chemical potentials are. The structures, the spins, the orbitals that decide which states count and the relaxation that follows a capture are VASP's. So are r²SCAN's own gap and band edges above, and the energy by which the perfect crystal traps a carrier, which therefore compares only roughly with the energies here.", "At the level (0/−1) the hole is localised on a pair of O that were 2.63 Å apart. Its energy is taken from the orbital that it empties, in the distorted cell with that orbital filled, since r²SCAN would spread it out, and moves with the valence-band top from r²SCAN to HSE06. It isn't known whether the defect can turn positive, since no starting structure put a second hole into the first one's distortion.", "At a charge of −1, it has 6 O at 1.87 to 1.93 Å, where Si had 6 O at 1.77 to 1.82 Å. At a charge of 0 the defect has the localised hole. It is shared by two O, which close from 2.63 to 2.24 Å and hold 52% and 38% of its orbital.", "These energies put the crystal 13 meV per atom above its competing phases of other formulas, which is within the functional's error, so it is taken as level with them, which narrows the chemical potentials' range or fixes them.", "At a charge of 0 the defect can capture an electron from the conduction-band bottom, which frees 5.44 eV. The atoms then move, by 2.8 amu^½ Å in mass-weighted distance, and give 1.85 eV to phonons, so the emission peaks at 3.59 eV. Of that relaxation, 0.40 eV is the correction for the cell's size, mostly for the ions' polarisation beyond it. The motion and its forces are only those within the cell. By the forces that set off that motion, the phonons' mean energy is 79 meV, and so the Huang–Rhys factor is 23. That makes the band 0.90 eV wide at half its height in the cold, and 0.94 eV at 300 K. The two states' parabolas cross 1.7 eV up, which is the classical barrier to capture without light. Any error in HSE06's gap passes into these energies. Stiff modes rule the phonons' mean energy, so the Huang–Rhys factor is a lower bound. The electron is taken from its band's edge, though by this method it first traps itself in this crystal, by perhaps 0.61 eV, which would lower the zero-phonon line by as much. In our tests in GaN, this method's emission peaks were 0.15 to 0.9 eV too low.", "By this method a hole also traps itself in the perfect crystal, by 1.27 eV, so no more than the rest of its depth binds it to the defect.", "With the Fermi level at the valence-band top, the formation energy is 2.38 eV at a charge of +1. By these runs that charge is never stable, and in a larger cell the defect may not keep it.", "O₂ is taken as no richer than at 1000 K and 1 bar, and all else is at 0 K. With the Fermi level less than 4.45 eV below the conduction-band bottom its energy is below zero, so it would form until it had pushed the Fermi level back.", "Only the nearest neighbours are listed, so longer bonds may be left out. HSE06 often makes so wide a gap too narrow, by a few tenths of an eV or, in the widest, by over 2 eV, so levels may lie further from one edge or both than is given, and one just inside the true gap may be missed. The edges' error also passes into the formation energies of charged states, and of those with a shallow or localised carrier."]}, "run_times": {"this_property": ["Our DFT code, r²SCAN single point (40 atoms, 24 k-points): 16 s on 4 vCPUs (AMD EPYC).", "Our DFT code, HSE06 single point with band energies (40 atoms, 16 k-points, bands at 1 k-point): 2.4 min on 16 vCPUs (Intel Xeon).", "Our DFT code, r²SCAN single point with band energies (40 atoms, 54 k-points, bands at 4 k-points): 10 s on 16 vCPUs (Intel Xeon).", "Our DFT code, r²SCAN DFPT Γ-point phonons, permittivity and Born charges with their ground state (40 atoms, 24 k-points, further k-points of its own for the field's response): 1.7 min on 16 vCPUs (AMD EPYC).", "pydefect, finite-size charge corrections, 18 runs: 2 to 5 s each on 4 vCPUs, summing to 59 s.", "Our DFT code, r²SCAN single point, 4 runs (120 atoms, 1 k-point): from 28 s to 55 s (charged cell) on 4 vCPUs (Intel Xeon), summing to 2.8 min.", "Our DFT code, r²SCAN single point with band energies (40 atoms, 54 k-points, bands at 13 k-points): 41 s on 4 vCPUs (Intel Xeon).", "Its runs, timed or not, include those on the perfect crystal, and any on an element, but not those behind its hull of competing phases."]}}